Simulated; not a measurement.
{"formula": "Ba2Sr2Bi2O", "space_group": "I4/mmm", "property": "barrier to an ion's migration", "of": {"ion": "O", "charge": -2, "mechanism": "vacancy", "path": "the easiest"}, "method": {"name": "r²SCAN+rVV10 in a supercell, on paths from nudged elastic bands in the learned potential PET-MAD", "program": "The DFT code, with UPET 0.3.1 and ASE 3.30 for the paths", "known_error": "For doubly charged ions in crystals without moments we have compared only four barriers with measurements, which plain r²SCAN missed by 0.1 to 0.3 eV, three of them too low."}, "notes": ["The values leave out spin–orbit coupling.", "The remaining notes are on the crystal's structure and ground state.", "The ground state's two gaps alone don't show whether spin–orbit coupling has inverted the bands.", "Without spin–orbit coupling, the gap in r²SCAN+rVV10 of a compound of Pb, Bi or Po can be far wider than the real one, as it is in PbTe and Bi₂Te₃.", "With spin–orbit coupling a gap in r²SCAN+rVV10 is usually too narrow, unless the bands are inverted, so it needn't be nearer the real one than the gap without."], "caution": "Some of these results are doubtful; see the notes after them.", "structure": {"cell": {"a": 5.103, "c": 18.11}, "sites": [["Ba", "4e", 0, 0, 0.1662], ["Sr", "4c", 0, 0.5, 0], ["Bi", "4e", 0, 0, 0.3664], ["O", "2a", 0, 0, 0]], "relaxed_in": "r²SCAN+rVV10", "starting_structure": "a calculated one, made by putting other elements into a structure from the Materials Project or the Crystallography Open Database and relaxing it with the learned potential PET-OMat"}, "values": {"barrier_eV": null}, "ground_state": {"method": "r²SCAN+rVV10", "program": "dft", "energy_above_hull_meV_per_atom": 0, "magnetic_order": "none"}, "notes_on_the_results": {"notes": ["No barrier is given, since with the charge of O as a simple ion, the saddle's supercell has no gap left, so either that isn't its charge or the supercell is too small.", "The search ran in the learned potential PET-MAD, in a supercell of 63 atoms that repeats every 14.1 Å, with the crystal's lattice held. The vacancy is made by removing O²⁻, against a uniform background charge.", "Energies are counted from the vacancy's lowest form, and the potential's values, in the same supercell, are in brackets. Those values and all of the potential's other figures below come from structures that the potential relaxed and DFT didn't. The hops calculated in r²SCAN+rVV10 are one of 5.10 Å along a, with its saddle at 3.60 eV (4.11); one of 9.75 Å along ⟨111⟩, at 3.86 eV (4.14).", "The potential's own energies, on structures that it relaxed and DFT didn't, give 4.11 eV in this supercell. Taken as they stand, DFT's give a path in the ab plane at 3.60 eV. That figure fails a check, so it may be far off, and doesn't count as a value.", "In the supercell the potential has 4.14 eV for the saddle that limits its own easiest path, and on the same structures, with no atom moved, a second potential, PET-OMat, has 3.73 eV."]}, "run_times": {"this_property": ["The learned potential PET-MAD, relaxations and nudged elastic bands for a vacancy's hops, then single points of the smaller cell in PET-OMat (62 atoms, at least 3 paths, minima and saddles relaxed again with 251 atoms): 31 min on 16 vCPUs (AMD EPYC).", "The learned potential PET-MAD, finite-difference Hessian to precondition DFT's steps, 3 runs (62 atoms): 40 to 58 s each on 4 vCPUs, summing to 2.4 min.", "r²SCAN+rVV10 single point, 8 runs (62 atoms, 4 k-points, charged cell): 20 to 30 s each on 16 vCPUs (AMD EPYC), summing to 3.4 min.", "Together these used 9.4 vCPU-hours."]}}